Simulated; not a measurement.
{"formula": "CaLa12In3", "space_group": "P4/mmm", "property": "Bader charges", "method": {"name": "r²SCAN, with Bader's analysis of the density", "program": "our DFT code", "known_error": "In our tests on over 100 crystals, our DFT code's and VASP's mean charges of an element differed by 0.01 e in the median, and by about 0.3 e at most, in perchlorates, where our DFT code's match a calculation with all the electrons."}, "notes": ["Sites are numbered by element in the order of the structure's list, and are given only where an element's atoms differ by 0.05 e or more.", "A Bader charge is not an oxidation state: in a salt it's usually smaller, and in an alloy it also counts how the atoms share the space.", "Our own script averages the atoms' charges, and gives any maximum of the density on a bond between two like atoms of a non-metal or metalloid to those atoms.", "Electrons between the atoms, as in an electride, count as an atom's unless the density has a maximum there."], "caution": "The crystal's structure or ground state is in some doubt; see the notes after the results.", "values": {"mean_charges_e": {"Ca": 0.96, "La": 0.35, "In": -1.71}, "charges_of_unlike_sites_e": {"La1": -0.4, "La2": 0.54, "La3": 0.49, "La4": 0.16, "La5": 0.6, "In1": -1.76, "In2": -1.69}, "mean_basin_volumes_Å3": {"Ca": 19.7, "La": 33.7, "In": 41.2}}, "structure": {"cell": {"a": 5.122, "c": 20.87}, "sites": [["Ca", "1a", 0, 0, 0], ["La", "1c", 0.5, 0.5, 0], ["La", "1d", 0.5, 0.5, 0.5], ["La", "2h", 0.5, 0.5, 0.2557], ["La", "4i", 0, 0.5, 0.1381], ["La", "4i", 0, 0.5, 0.3791], ["In", "1b", 0, 0, 0.5], ["In", "2g", 0, 0, 0.2583]], "relaxed_in": "r²SCAN", "starting_structure": "a calculated one from the Alexandria database"}, "ground_state": {"method": "r²SCAN", "program": "our DFT code", "energy_above_hull_meV_per_atom": 45, "magnetic_order": "ferrimagnetic", "kind_of_order_is_decided_in_this_method": false}, "notes_on_the_results": {"notes": ["The remaining notes are on the crystal's structure and ground state.", "The magnetic order is undecided, since the lowest states are too close to rank with confidence. DFT often gives a metal weak moments that the real one lacks, so this one's may not be real."]}, "run_times": {"this_property": ["Our DFT code, r²SCAN single point with Bader charges, 2 runs (16 atoms, 200 k-points, spin-polarised): 2.0 to 12 min each on 16 vCPUs (AMD EPYC)."]}}